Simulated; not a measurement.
{"formula": "Mg6Ir5In", "space_group": "Cmmm", "property": "optical response and colour of a metal", "method": {"name": "r²SCAN", "program": "dft", "known_error": "In our tests on 21 metals, its reflectance near 633 nm missed the measured one by 4 percentage points in the median, but by 19 to 28 in copper, TiN and AuAl₂, and in an earlier test by 38 in VN."}, "notes": ["The spectrum is that of independent particles, without local fields or spin–orbit coupling. The free electrons' damping isn't calculated, but taken as 0.1 eV. The transitions between bands are smeared by 0.1 eV, and their lifetimes, which would smooth peaks and dips, are left out.", "A reflectance is a flat surface's at normal incidence, and the colour is that of its mirror reflection in daylight. They and ε are means over polarisations. The film is free-standing and has that mean ε, and the sunlight is AM1.5G. The sphere is far smaller than the wavelength, and a value for a range is a mean over photon energy.", "The lowest plasmon is taken as the first energy at which ε₁ rises through zero with an ε₂ under 2, or under 5 if that zero is sharp. The strongest peak of energy loss can lie far higher. Over 8 eV ε₁ often grazes zero, so the plasmon can be many eV wide, and another zero could have counted. Its energy hasn't been tested against measurement."], "structure": {"cell": {"a": 4.415, "b": 13.28, "c": 6.337}, "sites": [["Mg", "4k", 0, 0, 0.2285], ["Mg", "8n", 0, 0.3249, 0.2396], ["Ir", "2b", 0.5, 0, 0], ["Ir", "4i", 0, 0.1635, 0], ["Ir", "4j", 0, 0.1599, 0.5], ["In", "2c", 0.5, 0, 0.5]], "relaxed_in": "r²SCAN", "starting_structure": "a calculated one from the Alexandria database"}, "values": {"unscreened_plasma_energy_of_free_electrons_eV": 4.85, "least_unscreened_plasma_energy_over_polarisations_eV": 3.92, "polarisation_of_plasmon_and_onset": "along a", "lowest_plasmon_eV": 15.69, "interband_onset_eV": null, "reflectance_percent": {"450 nm": 56, "550 nm": 65, "633 nm": 66, "650 nm": 66}, "permittivity_at_633_nm": {"ε1": -11, "ε2": 20}, "interband_ε2": {"0.5 eV": 76, "0.75 eV": 58, "1 eV": 52, "1.25 eV": 34, "1.5 eV": 24, "2 eV": 19, "3 eV": 8.4, "5 eV": 6.3}, "plasmonic_quality_−ε1/ε2_at_633_nm": 0.58, "colour_CIELAB": {"L*": 84, "a*": -2, "b*": 7, "C*": 8}, "sunlight_absorbed_by_an_opaque_piece_percent": 32, "daylight_through_a_10_nm_film_percent": 26, "width_of_hyperbolic_range_eV": 0.0, "absorption_of_a_small_sphere_in_water_um2_per_um3": {"400 to 700 nm": 22, "700 to 1350 nm": 3.9}, "mean_interband_ε2_from_800_to_2500_nm": 47}, "ground_state": {"method": "r²SCAN", "program": "dft", "energy_above_hull_meV_per_atom": 62, "magnetic_order": "none"}, "notes_on_the_results": {"notes": ["The free electrons' plasma energy is 4.85 eV (5.4 along a, 5.1 along b and 3.9 along c). The plasmon is given for light polarised along a, where the crystal conducts best. That polarisation's ε₁ first rises through zero at 6.88 eV, but with an ε₂ of 3.7 that is too damped to count as a plasmon. With such a loss a zero counts only if its width is under a fifth of its energy, and this one's width is 4.91 eV. The lowest zero that is sharp, or has little loss, is the plasmon at 15.69 eV.", "For light polarised along a, the ε₂ of the transitions between bands is already over 1 at 0.3 eV, the lowest energy that is looked at, so no onset is given. A clear window, in which it stays under 1 just above the plasmon, is looked for only where the plasmon lies under 5 eV.", "At 633 nm, depending on the polarisation, it reflects 64% along a, 64% along b and 70% along c, a contrast of 6 points.", "The absorption of a small sphere of it in water has no strong, clear peak between 0.5 and 5 eV, but rises to 69 μm² per μm³ by 5 eV. The sphere's plasmon needs ε₁ near −3.5 and a small ε₂.", "From 7.81 eV to 8 eV, the highest that is looked at, ε₁ is negative for one polarisation and positive for another, and that is the widest of several such stretches. But to count as hyperbolic it has to be larger in size than ε₂ in both, and no such range is 0.05 eV wide. Within that stretch it comes nearest at 7.99 eV, where ε is 0.16 + 3.8i along a, −0.18 + 3.7i along b and 0.11 + 3.5i along c.", "The remaining notes are on the crystal's structure and ground state.", "The crystal's relaxation began in space group P2/m with 12 atoms in the primitive cell, and ended within 0.03 Å of the higher symmetry of space group Cmmm."]}, "run_times": {"this_property": ["r²SCAN single point with independent-particle optics (12 atoms, 350 k-points, 162 bands, k·p interpolation between the k-points): 99 s on 16 vCPUs (Intel Xeon)."]}}